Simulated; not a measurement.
{"formula": "CeZn3", "space_group": "Pnma", "property": "surface energy and work function", "of": {"face": "(0 0 1)", "termination": "Ce, with Zn at 0.15 Å beneath it as cut"}, "method": {"name": "r²SCAN on a slab", "program": "dft", "known_error": "In our r²SCAN tests on four faces of Fe and Ni, work functions were 0.25 to 1.0 eV too low, and Fe's mean surface energy matched measurement; other magnets' are untested."}, "notes": ["The slab was started in the crystal's magnetic order, and no other was tried at the face.", "Its f electrons can settle in other orbitals than the crystal's, which isn't checked directly. In our tests that moved a metal's surface energy by about 0.1 J/m², and made an oxide's far too high.", "The surface stress is rough: in our test on one face of a metal, it went from 0.8 to 1.9 N/m with the mesh and the thickness.", "The moments are sizes, for each element's outermost atoms, however deep those lie. Each is within a sphere whose radius is about 0.4 of its atom's shortest bond, so a change in that bond at the face changes the value by that alone.", "The cut breaks 33.4 Ce–Zn (3.10 to 3.49 Å), 6.7 Ce–Ce (3.85 Å) and 6.7 Zn–Zn (2.59 Å) bonds per nm², for the two new faces together.", "The slab is bare and stoichiometric. A learned potential (PET-OMat) chose its cut and starting positions, from which r²SCAN relaxed it. A reconstruction may have been missed, and no other thickness was tried.", "The remaining notes are on the crystal's structure and ground state.", "r²SCAN leaves the 4f electron of trivalent Ce at the Fermi level, which can make an insulator a metal. A partly filled 4f shell has several states in r²SCAN, and a calculation can end in one that is up to 0.1 eV per atom above the lowest.", "r²SCAN can give a metal moments that are too large, or that the real one lacks, and can choose the wrong order."], "caution": "Some of these results are doubtful; see the notes after them.", "values": {"surface_energy_J_per_m2": 1.06, "work_function_eV": 2.91, "tensile_surface_stress_averaged_over_directions_N_per_m": 0.5, "outer_atoms_move_out_from_slab_middle_A": {"Ce": 0.03}, "moment_within_spheres_of_topmost_atoms_μB": {"Ce": 1.07}, "their_moment_within_spheres_in_the_crystal_μB": {"Ce": 0.94}}, "structure": {"cell": {"a": 6.559, "b": 4.57, "c": 10.289}, "sites": [["Ce", "4c", 0.2417, 0.25, 0.1516], ["Zn", "4c", 0.0704, 0.25, 0.8627], ["Zn", "4c", 0.2592, 0.25, 0.4531], ["Zn", "4c", 0.4498, 0.25, 0.8773]], "relaxed_in": "r²SCAN", "starting_structure": "a calculated one from the Materials Project", "slab": {"atoms": 32, "thickness_A": 10.3, "surface_cell": {"a": 6.56, "b": 9.14, "gamma": 90.0}}}, "ground_state": {"method": "r²SCAN", "program": "dft", "energy_above_hull_meV_per_atom": 6, "magnetic_order": "antiferromagnetic"}, "notes_on_the_results": {"notes": ["Those differ slightly, which adds to the error of any difference between the runs, and can by itself fail a check."]}, "run_times": {"this_property": ["The learned potential PET-OMat, first guess at the structure, which DFT may not use (32 atoms): 10 s on 4 vCPUs (Intel Xeon).", "The learned potential PET-OMat, screening and relaxations of candidate slabs, 3 runs (at most 96 atoms): from 56 s (1 face) to 3.0 min (9 faces) on 16 vCPUs, summing to 5.0 min.", "r²SCAN relaxation in a fixed cell, with its SCF unconverged (32 atoms, 24 k-points, spin-polarised, cell with vacuum): 20 min on 16 vCPUs (Intel Xeon).", "r²SCAN relaxation in a fixed cell (32 atoms, 24 k-points, spin-polarised, cell with vacuum, 6 steps): 1.7 h on 32 vCPUs (Intel Xeon).", "r²SCAN single point, with its SCF unconverged (32 atoms, 54 k-points, spin-polarised, cell with vacuum): 74 min on 16 vCPUs (Intel Xeon).", "r²SCAN single point (32 atoms, 54 k-points, spin-polarised, cell with vacuum): 1.8 h on 32 vCPUs (Intel Xeon).", "r²SCAN single point, 6 runs (spin-polarised): from 3.1 min (32 atoms, 360 k-points) to 39 min (64 atoms, 36 k-points, cell with vacuum) on 16 vCPUs (Intel Xeon), summing to 88 min.", "r²SCAN relaxation in a fixed cell, 3 runs (64 atoms, spin-polarised, cell with vacuum): from 8.8 min (12 k-points, 6 steps) to 16 min (16 k-points, 7 steps) on 16 vCPUs (Intel Xeon), summing to 36 min.", "Together these used 174 vCPU-hours.", "These runs were for 4 cuts of its faces together."]}}